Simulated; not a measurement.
{"formula": "LiAcSbH", "space_group": "P3m1", "property": "spin–orbit splittings at the band edges", "method": {"name": "r²SCAN with spin–orbit coupling", "program": "dft", "known_error": "In our tests on 11 semiconductors with no atom heavier than tellurium, r²SCAN's split-off energies were typically 5% under the measured ones (in Carrier and Wei, arXiv:cond-mat/0403409), while its gaps are usually too narrow, and its spin splittings have had only one test against measurement (Sakano et al., arXiv:1205.3005)."}, "notes": ["The bands, and so the gap, were made self-consistent with spin–orbit coupling, with no atom moved.", "The remaining notes are on the crystal's structure and ground state.", "The gap in r²SCAN is typically 20 to 30% too narrow, by our tests."], "caution": "Some of these results are doubtful; see the notes after them.", "values": {"r²SCAN_gap_without_the_coupling_eV": 1.77, "r²SCAN_gap_with_the_coupling_eV": 1.71, "valence_top_at": "Γ", "conduction_bottom_at": "Γ", "valence_spin_splitting_meV": 0, "valence_spin_splitting_coefficient_α_eV_Å": "under 0.05", "conduction_spin_splitting_meV": 0, "conduction_spin_splitting_coefficient_α_eV_Å": 0.11}, "structure": {"cell": {"a": 4.598, "c": 4.644}, "sites": [["Li", "1a", 0, 0, 0], ["Ac", "1b", "1/3", "2/3", 0.4608], ["Sb", "1c", "2/3", "1/3", 0.951], ["H", "1a", 0, 0, 0.4292]], "relaxed_in": "r²SCAN", "starting_structure": "a calculated one from the Alexandria database"}, "ground_state": {"method": "r²SCAN", "program": "dft", "energy_above_hull_meV_per_atom": 0, "magnetic_order": "none"}, "notes_on_the_results": {"notes": ["Without the coupling, the valence edge at Γ has three levels within 565 meV. With it, the second pair of levels there lies 523 meV lower than the first, and the third 875 meV lower. The closest fit to one threefold level has a split-off energy of 466 meV. That doesn't count as a value, since levels so far apart may be unrelated, and fit by chance.", "Without the coupling, the conduction edge isn't a threefold level that lies clear of the other bands, so it gets no split-off energy.", "Spins at the valence edge: the band's two branches lie within 1 meV of each other. Near Γ they have no splitting that is linear in k, or one with a coefficient under 0.05 eV Å. The fit gives about 0.023, which is too small to be resolved here.", "Spins at the conduction edge: the band's two branches lie within 1 meV of each other. Near Γ they part by 2αk, with a linear coefficient α of 0.11 eV Å across [0 0 1] and next to nothing along it. The spins circle round the point at right angles to k, in Rashba's pattern. Their component along any one axis makes up at most 50% of their squared length, with each direction of k weighted by its splitting squared. Rashba's pattern makes up 100% of the spins' squared length, with the same weights."]}, "run_times": {"this_property": ["r²SCAN+SOC single point with band energies (4 atoms, 5×5×5 k-mesh, with a search for the band edges over many further k-points): 15 s on 16 vCPUs (AMD EPYC)."]}}